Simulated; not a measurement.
{"formula": "BiSb4S8", "space_group": "F-43m", "property": "Mössbauer parameters", "of": {"nucleus": "121Sb"}, "method": {"name": "r²SCAN+rVV10", "program": "dft", "known_error": "In our tests its isomer shifts missed 16 measured ones by 0.5 mm/s on average, and its quadrupole couplings missed 83 measured ones of various elements, three of them Sb's, by 10% in the median."}, "notes": ["The parameters are for atoms at rest. Velocities are for the γ ray of 37.13 keV. The coupling is eQVzz, for the ground level's tabulated quadrupole moment Q of −543 mb (Stone, IAEA, INDC(NDS)-0833, 2021).", "The isomer shift is against InSb, from the density at the nucleus by a straight line that is fitted to the measured shifts of 16 sites. In our tests that line put InSb itself at +0.47 mm/s, and not at zero. How well it ranks similar crystals hasn't been tested.", "Spin–orbit coupling is left out, which can move the gradients at and beside Bi and Sb. In our tests it moved some heavy elements' by next to nothing, and Bi's in Bi₂Se₃ by over half."], "structure": {"cell": {"a": 11.334}, "sites": [["Bi", "4a", 0, 0, 0], ["Sb", "16e", 0.3826, 0.3826, 0.3826], ["S", "16e", 0.1335, 0.1335, 0.1335], ["S", "16e", 0.6159, 0.6159, 0.6159]], "relaxed_in": "r²SCAN+rVV10", "starting_structure": "a calculated one from the Alexandria database"}, "values": {"sites": {"Sb": {"isomer_shift_mm_per_s": -7.6, "quadrupole_coupling_mm_per_s": 1.69, "Vzz_1e21_V_per_m2": -3.84, "asymmetry": 0, "Vzz_axis": "along ⟨111⟩"}}}, "ground_state": {"method": "r²SCAN+rVV10", "program": "dft", "energy_above_hull_meV_per_atom": 155, "magnetic_order": "none"}, "notes_on_the_results": {"notes": ["By Löwdin's projections, Sb's valence shell holds 1.89 s and 2.27 p electrons, of which the p orbital along the axis of Vzz holds 0.79 electrons, and the two across it 0.74 each on average. These counts move charge from anions to cations, so they compare only between sites with like neighbours, and to about 0.03 electron. In our tests an imbalance of under 0.2 electron followed the gradient poorly. In a few test crystals an s electron was worth about −19 mm/s of shift, and a p electron +1.", "The remaining notes are on the crystal's structure and ground state.", "The ground state's Fermi level lies about 0.1 eV below a gap of about 1.5 eV, with 1 hole between them for every 13 atoms."]}, "run_times": {"this_property": ["r²SCAN+rVV10 single point with electric field gradients (13 atoms, 8×8×8 k-mesh): 20 s on 16 vCPUs (AMD EPYC).", "r²SCAN+rVV10 single point with electric field gradients (13 atoms, 6×6×6 k-mesh): 28 s on 4 vCPUs (AMD EPYC).", "r²SCAN+rVV10 single point (13 atoms, 6×6×6 k-mesh): 36 s on 4 vCPUs (AMD EPYC).", "Together these used 9.6 vCPU-minutes."]}}